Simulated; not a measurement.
{"formula": "Ra2ZrSnO6", "space_group": "Fm-3m", "property": "Mössbauer parameters", "of": {"nucleus": "119Sn"}, "method": {"name": "r²SCAN", "program": "dft", "known_error": "In our tests its isomer shifts missed 27 measured ones by 0.12 mm/s on average, and its splittings were typically a quarter off, and too large for tin(II)."}, "notes": ["The parameters are for atoms at rest. Velocities are for the γ ray of 23.87 keV.", "The isomer shift is against CaSnO₃ or SnO₂, from the density at the nucleus by a straight line that is fitted to the measured shifts of 27 sites. How well it ranks similar crystals hasn't been tested.", "The values leave out spin–orbit coupling.", "The remaining notes are on the crystal's structure and ground state.", "Nearly all the compounds of Ra from which the hull is built are copies of like elements' compounds, so a missing competing phase is likelier than usual.", "The gap in r²SCAN is typically 20 to 30% too narrow, by our tests."], "values": {"sites": {"Sn": {"isomer_shift_mm_per_s": 0.12, "quadrupole_splitting_mm_per_s": 0}}}, "structure": {"cell": {"a": 8.42}, "sites": [["Ra", "8c", 0.25, 0.25, 0.25], ["Zr", "4a", 0, 0, 0], ["Sn", "4b", 0.5, 0.5, 0.5], ["O", "24e", 0.2512, 0, 0]], "relaxed_in": "r²SCAN", "starting_structure": "a guess, made by putting other elements into another crystal's structure, with its cell estimated from like compounds, by learned potentials and a fit to DFT's volumes"}, "ground_state": {"method": "r²SCAN", "program": "dft", "energy_above_hull_meV_per_atom": 0, "magnetic_order": "none"}, "notes_on_the_results": {"notes": ["By Löwdin's projections, Sn's valence shell holds 0.76 s and 1.50 p electrons. These counts move charge from anions to cations, so they compare only between sites with like neighbours, and to about 0.03 electron. In a few test crystals an s electron was worth about +3.6 mm/s of shift, and a p electron −0.4."]}, "run_times": {"this_property": ["r²SCAN single point with electric field gradients (10 atoms, 7×7×7 k-mesh): 9 s on 4 vCPUs (Intel Xeon).", "r²SCAN single point (10 atoms, 7×7×7 k-mesh): 17 s on 4 vCPUs (Intel Xeon).", "Together these used 1.7 vCPU-minutes."]}}